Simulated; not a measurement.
{"property": "core-level binding energies and their shifts (XPS)", "surface": "aminated monoclinic HfO₂(001), with 3.8 bridging NH₂ and 3.8 bridging OH per nm²", "species": "CO (carbon monoxide), adsorbed whole. Its C is bonded to 1 Hf of the surface.", "structure_from": "r²SCAN+rVV10 in our DFT code relaxed it, after a search with a learned potential. It's the lowest structure found in which the adsorbate stays whole, and its reactions, which may lead lower, weren't searched for. In that functional it lies at -0.46 eV from the clean slab and the free adsorbate.", "series": ["Core levels after adsorption of light diatomic gases on aminated monoclinic HfO₂(001), with 3.8 bridging NH₂ and 3.8 bridging OH per nm², changing the molecule", "Core levels after adsorption of CO on monoclinic HfO₂(001), changing how the surface is ended"], "slab": "The slab was cut from the bulk crystal, with 4 trilayers, of which the lowest is held. NH₃ was split on it, at places that were sought with the learned potential PET-MAD and ranked in r²SCAN+rVV10. Its back has the same ending, which is held too. Here its cell has 24 H, 8 N, 65 O, 32 Hf and C in all, on 1.06 nm², which makes 0.95 of the added species per nm². The clean face is metastable, as a rearranged form of a slab of 128 atoms lies about 0.5 eV lower in r²SCAN+rVV10.", "definition": "A binding energy is the energy that takes one electron out of that atom's core shell, with the other electrons relaxed and the nuclei held, as in the main line of an X-ray photoelectron spectrum (XPS). It counts from the clean face's vacuum level, with the substrate's own lines held where they are on the clean face, as spectra are aligned in practice. A measured spectrum counts from the sample's Fermi level, and so lies several eV lower, so it's the distances between the lines here, the substrate's included, that compare with one. A shift is this line less the other, so that a positive one is a higher binding energy. Its initial-state part is the change in the depth of the shell's Kohn–Sham level without a hole, and its final-state part is the rest, which is negative where the hole is better screened. Satellites, multiplets and vibrations are left out.", "method": "Plane-wave PAW DFT in VASP 6.6.1, in r²SCAN, HSE06 and PBEsol, all on that one structure, with a cutoff of 450 eV, real-space projectors, Gaussian smearing of 0.05 eV, the Γ point, and the Coulomb kernel cut off across the vacuum. The PAW files are H, N_GW, O, Hf_sv_GW and C. Each energy is the difference of two self-consistent total energies, with and without the hole (ΔSCF). The hole is spherical and has no spin, and the rest of the core is frozen. The runs have no spin. The electron leaves the slab. Our own classical correction turns the thin slab, with a hole in every cell, into a thick solid with one hole. It treats the hole as a charge in a layered dielectric (after Komsa and Pasquarello, Phys. Rev. Lett. 110, 095505, 2013), whose permittivity is the slab's own answer to a field in r²SCAN. With a hole the bands' fillings are held, with few or no empty bands, so VASP's warnings of too few bands and of their order are expected. The energy is minimised until a step gains under 3 meV, or for at most 16 steps (twice, if those still gain over 30), in PBEsol from the ground state's orbitals, and then in each other functional from the last one's. That aims at the state which grows out of the ground state, though where the hole pulls an empty level down, electrons can drift into it. Charges are Bader's, from critic2, and count the hole's own. They're only a rough guide to a shift, since a hole makes its atom's basin swell, and the border between two atoms of one element moves easily. So a species' gain of Bader electrons overstates what the hole draws from the slab, most of all where its atom is bonded to the surface. A bond here is a distance within about 0.4 Å of the sum of two covalent radii.", "scale": "The calculation gives only differences, so each functional is made to match one measured line of each element, which no shift depends on: C 1s at 290.84 eV in CH4 gas (as given by Wang and Chong, 2025); O 1s at 539.9 eV in H2O gas (as given by Ozaki et al., 2016); Hf 4f7/2 at 14.2 eV from the Fermi level in hafnium (as given by the X-Ray Data Booklet), with HSE06 made to match r²SCAN on HfCl4 gas instead. ", "known_errors": "Our lab check was on OH, water and small molecules on oxides, half of them on TiO₂. r²SCAN missed 14 measured shifts between two lines of one element in one sample by 0.30 eV on average, or 11% of their mean size (HSE06 by 0.31 eV and PBEsol by 0.29 eV), and by 1.1 at most, and had the right sign in 14 of the 14 of 0.2 eV or more. It missed 4 distances between lines of unlike elements by 0.34 eV on average, or 0.16% (HSE06 by 0.26 eV and PBEsol by 0.53 eV), and by 0.5 at most. That met our own marks. It had no case like this one, with such a species on this sort of substrate, so these values' errors may be larger. A transition metal's own line in a compound is less sure: r²SCAN missed 6 measured shifts of Ti, Cr, Fe and Co between gases by 0.45 eV on average, or 18% (HSE06 by 0.30 eV). The scale of Hf is set in a metallic crystal, and carries over to other materials less well. On such scales r²SCAN's binding energies of gases were off from measurements by -0.1 to +0.1 eV for Sn, -1.2 to -0.3 eV for Ti, -1.1 to -0.3 eV for Cr, +0.3 to +0.4 eV for Fe and +0.2 to +0.9 eV for Co (at most 0.3%), and no other element was tested. A distance between such a line and another element's has that error too, and shifts between like compounds should be surer. On the molecules by which we chose the PAW files, r²SCAN's shifts differed on average from those of all-electron PySCF, whose whole core relaxes, by 0.05 eV for C (1%; 10 molecules; 0.03 eV in the final-state part alone), 0.03 eV for O (2%; 8 molecules; 0.05 eV in the final-state part alone) and 0.04 eV for Hf (2%; 3 molecules; 0.25 eV in the final-state part alone). In tests on a few insulators and semiconductors, a line moved by 0.03 eV on average and 0.16 at most with the holes twice as far apart, at the same coverage (21 holes, in PBEsol); by 0.03 eV on average and 0.10 at most with a thicker slab (9 holes, in PBEsol); by 0.01 eV on average and 0.08 at most with a finer k-mesh (15 holes, in PBEsol); by 0.03 eV on average and 0.13 at most with a cutoff of 600 eV and exact projectors (9 holes, in r²SCAN). Between our thin slabs of one compound, the distance of the substrate's own lines from each other varies by up to about 0.4 eV (0.7 in SrTiO₃). No shift of a surface species from a free molecule was checked against measurements, and such a one also has the error of the face's vacuum level. The lines are for this coverage, and include the field of the species in the other cells. In three PBEsol tests outside metals, a quarter of the coverage moved a line by 0.14 to 0.37 eV, or 14 to 27% of the species' change to the vacuum level. A line also depends on its structure: bonds 0.02 Å shorter moved one molecule's Hf 4f by 0.22 eV.", "substrate": {"about": "Its own lines are of a hole on one atom near the clean slab's middle, which is only 5 Å under its outermost atoms, moved by their initial-state shifts to the mean of that element's atoms there.", "binding_energy_eV": {"Hf 4f7/2": {"r²SCAN": 20.8, "HSE06": 20.77, "PBEsol": 20.41}, "O 1s": {"r²SCAN": 534.71, "HSE06": 534.7, "PBEsol": 534.81}}, "standard_deviation_of_those_atoms'_levels_in_r²SCAN_eV": {"Hf": 0.02, "O": 0.16}, "electronic_permittivity_in_the_slab's_middle_in_r²SCAN": 4.3, "change_of_the_vacuum_level_from_the_clean_face's_in_r²SCAN_eV": -0.07}, "lines": [{"line": "C 1s", "atom": "C1", "which_is": "C in CO, bonded to O, and to Hf of the surface", "atoms_like_it_with_itself": 1, "bond_lengths_ang": {"O": [1.13], "surface Hf": [2.5]}, "height_over_the_clean_face's_outermost_heavy_atom_ang": 1.0, "binding_energy_eV": {"r²SCAN": null, "HSE06": null, "PBEsol": null}}, {"line": "O 1s", "atom": "O2", "which_is": "O in CO, bonded to C", "atoms_like_it_with_itself": 1, "bond_lengths_ang": {"C": [1.13]}, "height_over_the_clean_face's_outermost_heavy_atom_ang": 2.2, "doubt": "Its energy was slow to settle, probably as electrons drifted into a level that the hole pulls down. So every functional's value may include some or all of that transfer, and a measured line may be split, or lie higher. ", "binding_energy_eV": {"r²SCAN": 539.73, "HSE06": 540.08, "PBEsol": 539.55}, "shifts": [{"from": "the substrate's own line", "eV": {"r²SCAN": 5.02, "HSE06": 5.39, "PBEsol": 4.74}, "initial-state_part_in_r²SCAN_eV": 3.93, "final-state_part_in_r²SCAN_eV": 1.09}, {"from": "free CO's O bonded to C", "eV": {"r²SCAN": -2.92, "HSE06": -2.52, "PBEsol": -3.19}, "initial-state_part_in_r²SCAN_eV": 0.25, "final-state_part_in_r²SCAN_eV": -3.17}], "in_r²SCAN": {"bader_charge_without_and_with_the_hole_e": [-1.13, -0.65], "species'_gain_of_bader_electrons_with_the_hole": 0.57, "correction_for_the_hole's_images_already_included_eV": 3.26}}, {"line": "Hf 4f7/2", "atom": "Hf3", "which_is": "surface Hf bonded to 5 O and N, and to C of the species", "atoms_like_it_with_itself": 1, "bond_lengths_ang": {"O": [2.0, 2.06, 2.08, 2.16, 2.22], "N": [2.22], "species C": [2.5]}, "height_over_the_clean_face's_outermost_heavy_atom_ang": -1.3, "binding_energy_eV": {"r²SCAN": 20.63, "HSE06": 20.59, "PBEsol": 20.25}, "shifts": [{"from": "the substrate's own line", "eV": {"r²SCAN": -0.17, "HSE06": -0.18, "PBEsol": -0.16}, "initial-state_part_in_r²SCAN_eV": -0.33, "final-state_part_in_r²SCAN_eV": 0.16}], "in_r²SCAN": {"bader_charge_without_and_with_the_hole_e": [2.58, 2.72], "correction_for_the_hole's_images_already_included_eV": 2.98}}], "agreement_of_the_functionals": {"shifts_whose_sign_they_agree_on": 3, "shifts_whose_sign_they_disagree_on": 0, "their_mean_span": "0.44 eV, or 16% of the shifts' mean size"}, "clean_face's_top_atoms'_binding_energies_in_r²SCAN_eV": ["Hf bonded to 5 O and N, 1.3 Å deep: 20.60", "O bonded to H and 2 Hf, 0.9 Å deep: 535.74", "Hf bonded to 6 O and N, 1.6 Å deep: 20.81", "O bonded to 2 Hf, 0.4 Å deep: 534.07", "O bonded to 3 Hf, 1.8 Å deep: 534.58", "O bonded to 4 Hf, 2.9 Å deep: 535.05"], "structure": {"about": "In Å, with z along the outward normal. The atoms with lines are numbered, and the rest of the species and the slab's nearest atoms follow.", "cell_ang": [[10.179, 0.0, 0.0], [0.0, 10.368, 0.0], [0.0, 0.0, 24.0]], "atoms": ["C1 0.00 0.00 0.00", "O2 0.10 0.12 1.12", "Hf3 -0.71 -0.59 -2.32", "O -2.25 0.37 -1.48", "O 0.49 0.99 -2.87", "O -1.26 -2.07 -3.68", "O 1.16 -1.61 -2.00", "O -1.76 0.45 -3.98", "N -1.49 -2.20 -1.01", "H -0.78 2.30 -0.77", "H 1.77 -0.89 -1.68", "H -3.33 -0.84 -1.64", "H -0.85 -2.91 -0.69", "H -2.06 -1.94 -0.21", "Hf -2.81 1.92 -2.63", "O 2.91 0.37 -1.47", "Hf -0.18 1.56 -4.89", "Hf -2.78 -3.26 -2.63", "O -3.95 -1.58 -1.92", "Hf -2.40 -1.07 -5.32", "N -1.48 2.97 -1.07"]}, "run_times": ["the ground state of a slab in VASP, in PBEsol and then r²SCAN and then HSE06, with its answer to a field (130 atoms): 2,043 s on 16 vCPUs (Intel Xeon).", "a core hole of a slab in VASP, in PBEsol and then r²SCAN and then HSE06, 3 runs (130 atoms): 1,568 to 2,024 s each on 16 vCPUs (AMD EPYC, Intel Xeon).", "a core hole of a slab in VASP, in r²SCAN and then HSE06 (130 atoms): 1,737 s on 16 vCPUs (AMD EPYC)."]}